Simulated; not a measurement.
{"formula": "AsPO5", "space_group": "C2/c", "property": "electronic permittivity and Born charges", "method": {"name": "HSE06 perturbation theory, with the ions held, on the structure from r²SCAN", "program": "dft", "known_error": "In our tests of HSE06 on 19 crystals without moments, the electronic permittivity was typically 2% from the measured one, and at worst 35% too low."}, "notes": ["The indices and the reflectance, at normal incidence, hold well below the gap and above the vibrations, and the polarisability is by Clausius and Mossotti's relation. A single permittivity is a mean over directions, and the single index and the reflectance follow from the mean electronic permittivity. The principal indices are listed lowest first, and the birefringence is their spread.", "Tensors have x along a and y in the plane of a and b, and a Born tensor is that of the atom at its site's listed position, with a row for each direction of the field. An element's sites are numbered in the structure's order.", "The structure's stability wasn't tested in HSE06.", "The remaining notes are on the crystal's structure and ground state.", "The gap in r²SCAN is typically 20 to 30% too narrow, by our tests."], "values": {"electronic_permittivity": 3.16, "refractive_index": 1.78, "principal_refractive_indices": [1.751, 1.766, 1.815], "birefringence": 0.064, "reflectance_below_the_gap": 0.078, "electronic_polarisability_Å3_per_formula_unit": 7.43, "electronic_permittivity_tensor": [[3.07, 0, 0.04], [0, 3.12, 0], [0.04, 0, 3.28]], "born_charges_e": [{"site": "As", "mean": 5.05, "tensor": [[4.99, -0.71, -0.42], [-1.18, 4.76, 0.51], [0.45, -0.15, 5.41]]}, {"site": "P", "mean": 3.93, "tensor": [[3.73, 0, 1.33], [0, 4.23, 0], [-0.3, 0, 3.83]]}, {"site": "O1", "mean": -1.69, "tensor": [[-1.46, 0, 0.74], [0, -1.21, 0], [0.54, 0, -2.4]]}, {"site": "O2", "mean": -1.73, "tensor": [[-1.28, 0.27, 0.18], [0.52, -2.28, -0.76], [0.43, -0.7, -1.62]]}, {"site": "O3", "mean": -1.92, "tensor": [[-2.36, -0.85, -1.0], [-0.73, -1.61, -0.64], [-0.78, -0.59, -1.79]]}]}, "structure": {"cell": {"a": 6.379, "b": 7.843, "c": 6.536, "beta": 114.58}, "sites": [["As", "4a", 0, 0, 0], ["P", "4e", 0, 0.3256, 0.25], ["O", "4e", 0, 0.9145, 0.25], ["O", "8f", 0.1001, 0.2118, 0.1201], ["O", "8f", 0.1912, 0.439, 0.4137]], "relaxed_in": "r²SCAN", "starting_structure": "a calculated one from the Alexandria database"}, "ground_state": {"method": "r²SCAN", "program": "dft", "energy_above_hull_meV_per_atom": 14, "magnetic_order": "none"}, "notes_on_the_results": {"notes": ["The remaining notes are on the crystal's structure and ground state.", "The crystal lies 14 meV per atom above another structure of this formula, a measured one (COD 9012344) in space group P2_12_12_1."]}, "run_times": {"this_property": ["HSE06 single point (14 atoms, 3×3×3 k-mesh): 10 s on 16 vCPUs (Intel Xeon).", "HSE06 DFPT permittivity and Born charges with their ground state (14 atoms, 3×3×3 k-mesh, further k-points of its own for the field's response): 63 s on 16 vCPUs (Intel Xeon).", "Together these used 19 vCPU-minutes."]}}